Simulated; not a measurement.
{"formula": "Au4InSn5", "space_group": "Immm", "property": "orbital make-up of the electronic states", "method": {"name": "r²SCAN, with Löwdin's projections of the states", "program": "our DFT code", "known_error": "In our tests on 61 crystals, our DFT code and VASP agreed within 0.05 eV on a centre and 1 point on a share nine times in ten, but another choice of orbitals often changes a share by 10 to 60% of itself, and typically moves a centre by 0.1 eV, or by 0.3 for an early metal's d and 0.7 for a metal's p."}, "notes": ["Our DFT code projects the states on free atoms' orbitals, made orthogonal by Löwdin's method, and our own script averages over energy, so counts and shares are approximate.", "A shell's centre is the mean energy of the middle 80% of its filled states, over all its element's atoms, and its marks are the means around their 10% and 90% points. Its count includes its share of the bonds, so a formally empty shell has one too.", "Energies are from the Fermi level, and states are counted down to −12 eV, or −17 for In 5s, In 5p, Sn 5s and Sn 5p. A shell may have gaps between its marks, so its centre is a mean and needn't be a level. Weight in a distant band can pull a mark far out, and the centre too.", "Densities of states are of both spins, and are converged to about 5%, except beside narrow peaks and in dips. Those at the Fermi level are averaged over about 0.1 eV, so beside a steep edge they take in its tail.", "The rest of the states lies in shells that aren't named, such as most elements' outer s, or in no orbital, as between the atoms. Most metals' empty p shells aren't projected on, so their neighbours' counts and shares take in part of that weight.", "These states are calculated without spin–orbit coupling, which would split Au 5d, In 5p and Sn 5p."], "values": {"filled_shells": {"Au 5d": {"electrons_per_atom": 9.6, "centre_eV": -5.16, "lower_mark_eV": -6.3, "upper_mark_eV": -3.9}, "In 5s": {"electrons_per_atom": 1.6, "centre_eV": -4.92, "lower_mark_eV": -7.5, "upper_mark_eV": -1.1}, "In 5p": {"electrons_per_atom": 1.6, "centre_eV": -3.62, "lower_mark_eV": -7.7, "upper_mark_eV": -0.5}, "Sn 5s": {"electrons_per_atom": 1.7, "centre_eV": -7.02, "lower_mark_eV": -9.9, "upper_mark_eV": -2.0}, "Sn 5p": {"electrons_per_atom": 2.5, "centre_eV": -3.29, "lower_mark_eV": -7.3, "upper_mark_eV": -0.6}}, "states_at_the_fermi_level_per_eV_per_atom": 0.36, "mean_states_per_eV_per_atom_in_ranges_from_the_fermi_level": {"−1.5 to 0 eV": 0.42, "−0.3 to 0 eV": 0.38, "0 to 0.3 eV": 0.36, "0 to 1.5 eV": 0.4}, "shares_at_the_fermi_level_percent": {"Sn 5p": 57, "In 5p": 11, "Sn 5s": 11, "Au 5d": 9, "In 5s": 3, "the rest": 10}, "states_at_the_fermi_level_per_eV_per_atom_of_its_element": {"Au 5d": 0.08, "In 5s": 0.1, "In 5p": 0.4, "Sn 5s": 0.078, "Sn 5p": 0.41}}, "structure": {"cell": {"a": 4.389, "b": 7.406, "c": 15.721}, "sites": [["Au", "4g", 0, 0.2367, 0], ["Au", "4i", 0, 0, 0.292], ["In", "2b", 0, 0.5, 0.5], ["Sn", "2c", 0.5, 0.5, 0], ["Sn", "8l", 0, 0.28, 0.1722]], "relaxed_in": "r²SCAN", "starting_structure": "a calculated one from the Alexandria database"}, "ground_state": {"method": "r²SCAN", "program": "our DFT code", "energy_above_hull_meV_per_atom": 57, "magnetic_order": "none"}, "notes_on_the_results": {"notes": ["Within 1.5 eV of the Fermi level the density of states, per eV and atom and averaged over about 0.1 eV, is highest (0.49) at −1.00 eV. Within 1.5 eV of the Fermi level it is lowest (0.32) at −0.40 eV."]}, "run_times": {"this_property": ["Our DFT code, r²SCAN single point with density of states (10 atoms, 9×9×9 k-mesh, 16×16×16 k-mesh for the density of states): 75 s on 16 vCPUs (AMD EPYC)."]}}